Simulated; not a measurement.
{"step": "HCHO* → HCO* + H*", "covered_by": "(Cp)*, 3 in the cell, or 1.9 a nm²", "abbreviations": {"Cp": "cyclopentadienyl, C5H5"}, "face": "Ir(111)", "about": "Part of a network of reactions for the thermal atomic layer deposition of Ir on itself. The slab was cut from the crystal at rev-vdW-DF2's lattice (a = 3.859 Å), and is 11.1 Å thick, with its lowest 67% of atoms held. In rev-vdW-DF2's tests of this slab with Cl, CO and an adatom, a finer k-mesh than the energies' moved an energy of adsorption by up to 0.02 eV (1.0%), a wider cell (where the site was the same) by 0.05 eV (2.3%), and more held layers by 0.06 eV (2.9%), where the percentages are of those energies' mean size.", "method": "Plane-wave PAW DFT in our DFT code. rev-vdW-DF2 made the structures and vibrations, from starts that learned potentials proposed, and r²SCAN+rVV10, optB88-vdW and RPBE are single points on those structures. optB88-vdW is close kin to rev-vdW-DF2, so their agreement shows little. RPBE has no dispersion, so it binds large fragments too weakly, to the slab and to each other. A star marks what is adsorbed. Energies are electronic, with no zero-point energy unless they say so. PET-MAD ran with D3 dispersion. The slab is Ir150, with its lowest 100 atoms held, in a cell of 1.61 nm² by 27.5 Å, with a dipole correction. Its k-mesh is 2×2 shifted for structures and 3×3 shifted for energies, which are extrapolated from a Gaussian smearing of 0.2 eV. Each energy had a search for lower electronic states. rev-vdW-DF2's also tested for a magnet, and the other methods have spin only where it found one. In a bond or a structure the slab's atoms are marked (s) and the layer's (l), and z is from the slab's highest atom under the layer alone. Atoms count as bonded within 1.22 times the sum of their covalent radii plus 0.1 Å, and hollows of different stacking aren't told apart. Wavenumbers are with the slab held still, so by the reduced mass the stretch of a bond to one of its atoms is too low, by up to about half where that atom is much the lighter. The layer is held still too, so the stretch of a heavy atom's bond to one of its light atoms can be several times too low. The layer's copies are spectators, and whatever the equation names is added to them. Every structure has that same count, which stay whole on the slab but are arranged anew, and its energy is taken against the layer alone, as its own search arranged it, which needn't be the lowest way. What is added can squeeze the spectators into the rest of a small cell, which can cost more than on a wide face at this coverage. Only a metal atom that is added, bare or in a complex, may bond to spectators, and not if one of its ligands is their like. Any other bond to one counts as another species, and so as another step. Whether such a layer would form, or last at a process's temperature, isn't tested here. Each reactant and product is at its lowest found, in a cell of its own with the whole layer.", "the_layer_alone_in_rev-vdW-DF2": {"copies_by_their_bonds": {"C to 1 Ir (×5)": 3}}, "search": "The learned potential PET-MAD began 18 scans and 40 guesses with the bonds half made, tried tops in 80 further arrangements of the spectators, and refined the lowest. DFT tried 3 of its lowest paths, and a lower one may exist. Moves between sites, of the spectators too, are taken to be faster than the step.", "known_errors": ["Against 15 barriers of small molecules on Ru, Rh, Ir and NiAl, derived from measurements (three are those of functionals that match molecular beams, one of them RPBE), the mean absolute error was 0.41 eV (46% of the mean size) in rev-vdW-DF2, 0.50 (55%) in r²SCAN+rVV10, 0.35 (39%) in optB88-vdW and 0.16 (18%) in RPBE. On average rev-vdW-DF2 put the 7 from the gas 0.56 eV (77%) too low, the 5 splittings on the surface 0.29 eV (31%) too low and the 3 recombinations 0.28 eV (22%) too high. In rev-vdW-DF2, 29 differences between them of over 0.2 eV (0.87 on average) were 58% off, and 86% had the right sign. So rev-vdW-DF2 missed our pass mark (0.2 eV and 25%, with differences under 50% off and 85% right in sign). RPBE met it. Trends between faces are barely tested. No measured case had a halogen, a precursor or a large ligand, or was on Mo or a silicide.", "That check is of clean faces. Among spectators only two values were checked, water's binding among O on Ru and CO's barrier to burning among O on Rh (with 0.44 of a layer, against the measured 0.5), and the mean absolute error was 0.18 eV (20% of the mean size) in rev-vdW-DF2, 0.33 (37%) in r²SCAN+rVV10, 0.18 (21%) in optB88-vdW and 0.27 (30%) in RPBE. These are too few for a pass.", "A lower arrangement may exist. A fragment that is no step's reactant has seldom had such a start.", "Of 161 random states and tops on covered faces, a search twice as long from another seed found one lower by over 0.1 eV for 29 (18%), by 1.12 eV at most, and only a higher one for 25. It found one for 1 of the 2 that had none.", "In 14 random cases with no spin in the narrower cells, VASP's r²SCAN+rVV10 gave the saddles' heights over their two ends within 0.008 eV of this program's on average (1.0% of their mean size), and 0.04 eV at worst."], "outcome": "The top is a saddle that was converged on DFT's forces, with a negative curvature along its mode. DFT relaxations from its two sides gave the structures before and after it. Those could stop at 0.05 eV/Å, so either may be a shelf and no true minimum. The saddle's mode hardly changes the reacting C–H distance, so it's mainly another motion, such as a turn, a slide or an approach to the slab.", "top_above_the_reactants_eV": {"covered": {"rev-vdW-DF2": 0.15, "r²SCAN+rVV10": 0.16, "optB88-vdW": 0.17, "RPBE": 0.06, "range": "0.11 eV, 81% of their mean size (0.02 eV without RPBE)"}, "clean": {"rev-vdW-DF2": 0.18, "r²SCAN+rVV10": 0.21, "optB88-vdW": 0.2, "RPBE": 0.14}}, "top_above_the_free_molecule_eV": {"covered": {"rev-vdW-DF2": -0.88, "r²SCAN+rVV10": -1.12, "optB88-vdW": -0.84, "RPBE": -0.06, "range": "1.06 eV, 146% of their mean size (0.28 eV without RPBE)", "signs": "agree"}, "clean": {"rev-vdW-DF2": -0.89, "r²SCAN+rVV10": -1.12, "optB88-vdW": -0.83, "RPBE": -0.12}}, "top_above_the_products_eV": {"covered": {"rev-vdW-DF2": 0.73, "r²SCAN+rVV10": 0.83, "optB88-vdW": 0.73, "RPBE": 0.7, "range": "0.13 eV, 17% of their mean size (0.10 eV without RPBE)"}, "clean": {"rev-vdW-DF2": 0.81, "r²SCAN+rVV10": 0.92, "optB88-vdW": 0.81, "RPBE": 0.83}}, "reaction_energy_eV": {"covered": {"rev-vdW-DF2": -0.58, "r²SCAN+rVV10": -0.67, "optB88-vdW": -0.55, "RPBE": -0.64, "range": "0.12 eV, 20% of their mean size (0.12 eV without RPBE)", "signs": "agree"}, "clean": {"rev-vdW-DF2": -0.62, "r²SCAN+rVV10": -0.71, "optB88-vdW": -0.61, "RPBE": -0.69}}, "rise_of_the_top_from_the_clean_face_eV": {"rev-vdW-DF2": 0.01, "r²SCAN+rVV10": 0.0, "optB88-vdW": -0.01, "RPBE": 0.07, "range": "0.08 eV, of values near zero (0.02 eV without RPBE)", "signs": "too near zero to tell"}, "rates": {"about": "By transition-state theory, at kT/h over the highest in free energy of the top and the two sides, with no tunnelling, diffusion or count of equivalent paths. Where two fragments meet, a constant is per site, and is to be multiplied by both coverages. The adsorbate's atoms vibrate harmonically on a rigid slab, with imaginary modes and those under 50 cm⁻¹ raised to that, which understates the entropy of what is loosely bound. They leave out the layer's own vibrations and the entropy of its arrangements.", "°C": [200, 300, 400], "forward": {"rev-vdW-DF2_zero_point_change_to_the_top_eV": -0.08, "rev-vdW-DF2_prefactor_over_the_top_at_300_°C_per_s": "4.8e+12", "log10_rate_constant_per_s": {"rev-vdW-DF2": [11.9, 12.1, 12.2], "r²SCAN+rVV10": [11.7, 11.9, 12.1], "optB88-vdW": [11.6, 11.9, 12.0], "RPBE": [12.8, 12.8, 12.8], "range": [1.2, 0.9, 0.8], "range_without_RPBE": [0.3, 0.2, 0.2]}}, "backward": {"rev-vdW-DF2_zero_point_change_to_the_top_eV": 0.04, "rev-vdW-DF2_prefactor_over_the_top_at_300_°C_per_s": "2.3e+12", "log10_rate_constant_per_s": {"rev-vdW-DF2": [4.2, 5.6, 6.6], "r²SCAN+rVV10": [3.1, 4.7, 5.9], "optB88-vdW": [4.2, 5.6, 6.6], "RPBE": [4.5, 5.8, 6.8], "range": [1.4, 1.1, 0.9], "range_without_RPBE": [1.1, 0.9, 0.7]}}, "from_the_gas": {"about": "Of an ideal gas that is trapped at every collision, and then either leaves or takes this step, on 15 sites a nm². It assumes a free way to where the path begins, which may be a ready hole in the layer, so the real chance may be orders of magnitude lower.", "collisions_per_site_and_s_at_10_Pa": [15000.0, 13000.0, 12000.0], "log10_chance_per_collision_if_the_way_in_is_free": {"rev-vdW-DF2": [0.0, 0.0, 0.0], "r²SCAN+rVV10": [0.0, 0.0, 0.0], "optB88-vdW": [0.0, 0.0, 0.0], "RPBE": [-4.2, -4.2, -4.2], "range": [4.2, 4.2, 4.2], "range_without_RPBE": [0.0, 0.0, 0.0]}}}, "in_rev-vdW-DF2": {"apart": {"HCHO*": "C to 1 Ir; O to 2 Ir", "HCO*": "C to 1 Ir; O to 1 Ir", "H*": "H to 1 Ir"}, "along_the_path": {"before": {"eV_against_the_top_on_the_structures_mesh": -0.09, "parting_C1–H3_Å": 1.11, "bonded": "C to 1 Ir; O to 1 Ir"}, "top": {"eV_against_the_top_on_the_structures_mesh": 0.0, "parting_C1–H3_Å": 1.17, "bonded": "C to 1 Ir; O to 1 Ir"}, "after": {"eV_against_the_top_on_the_structures_mesh": -0.65, "parting_C1–H3_Å": 2.68, "bonded": "C to 1 Ir; H to 1 Ir; O to 1 Ir"}}, "at_the_top": {"bonds_to_the_slab_Å": {"C1–Ir(s)": [2.12], "O4–Ir(s)": [2.06]}, "own_bonds_Å": {"C1–H2": 1.11, "C1–H3": 1.17, "C1–O4": 1.36}, "bader_charge_e": -0.51, "bader_charges_e": {"C1": 0.45, "H2": 0.04, "H3": -0.02, "O4": -0.97}, "work_function_eV": {"the_layer_alone": 4.04, "with_it": 4.04}, "wavenumbers_cm-1": "159i 215 256 405 446 560 983 1086 1135 1329 2180 2872", "to_the_nearest_spectators_Å": ["O4–H(l) 2.33", "H2–H(l) 2.77", "H3–H(l) 3.07"], "structure_Å": "C1 0.00 0.00 1.77; H2 0.57 -0.43 2.62; H3 -1.05 -0.50 1.77; O4 -0.15 1.35 1.83; Ir(s) 0.90 -0.56 -0.07; Ir(s) -0.42 1.82 -0.15; H(l) -1.81 2.87 2.43; H(l) 3.32 -0.73 2.55; H(l) -3.19 -2.57 2.55"}}, "notes": ["Some of the clean face's values are from a cell of another width.", "On the clean face, the saddle's mode hardly changes the reacting C–H distance, so it's mainly another motion, such as a turn, a slide or an approach to the slab."], "doubts": ["The barrier to getting through the layer from the gas has no estimate here, and may be what limits this step.", "Some of these results are doubtful; see the notes after them."], "notes_on_the_results": {"doubts": ["In rev-vdW-DF2 1 of 3 starts of HCHO* on the clean face didn't stay as they were. The lowest of those became HCO* + H*, 0.55 eV below the given state, which may be short-lived."]}, "run_times": ["a search for a fragment's layers with the learned potential PET-MAD (230 atoms): 4,885 s on 16 vCPUs (AMD EPYC).", "anneals by molecular dynamics, and relaxations with a learned potential, and not DFT (180 atoms): 146 s on one shared H100.", "relaxations with a learned potential, and not DFT (180 atoms): 1 s on one shared H100.", "rev-vdW-DF2 relaxation of a slab in our DFT code, 4 runs (180 atoms): 257 to 403 s each on 16 vCPUs (AMD EPYC, Intel Xeon).", "a run of our DFT code that needed more memory, 3 runs (180 to 184 atoms): 338 to 481 s each on 16 vCPUs (AMD EPYC, Intel Xeon).", "rev-vdW-DF2 single point on a slab in our DFT code, with a search for lower electronic states, 3 runs (180 to 184 atoms): 730 to 957 s each on 32 vCPUs (AMD EPYC, Intel Xeon).", "a search for a fragment's poses with the learned potential PET-MAD (154 atoms): 419 s on 16 vCPUs (AMD EPYC).", "a search for a step's saddles with the learned potential PET-MAD, 2 runs (154 to 184 atoms): 1,771 to 3,454 s each on 16 vCPUs (AMD EPYC).", "a search for a fragment's poses among spectators with the learned potential PET-MAD (184 atoms): 558 s on 16 vCPUs (AMD EPYC).", "rev-vdW-DF2 search for a saddle and its ends in our DFT code, with the learned potential PET-MAD choosing the steps (184 atoms): 3,090 s on 16 vCPUs (Intel Xeon).", "r²SCAN+rVV10 single point on a slab in our DFT code, with a search for lower electronic states, 2 runs (180 to 184 atoms): 825 to 1,218 s each on 16 vCPUs (Intel Xeon).", "optB88-vdW single point on a slab in our DFT code, with a search for lower electronic states, 2 runs (180 to 184 atoms): 266 to 444 s each on 16 vCPUs (AMD EPYC, Intel Xeon).", "RPBE single point on a slab in our DFT code, with a search for lower electronic states, 2 runs (180 to 184 atoms): 181 to 559 s each on 16 vCPUs (AMD EPYC, Intel Xeon).", "rev-vdW-DF2 single point on a slab in our DFT code, with a search for lower electronic states (180 atoms): 213 s on 16 vCPUs (Intel Xeon).", "rev-vdW-DF2 force constants of an adsorbate by finite differences in our DFT code (184 atoms): 1,322 s on 16 vCPUs (AMD EPYC)."]}